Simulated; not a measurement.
{"formula": "Ca3Ga2GeSi", "space_group": "Imm2", "property": "Bader charges", "method": {"name": "r²SCAN, with Bader's analysis of the density", "program": "our DFT code", "known_error": "In our tests on over 100 crystals, our DFT code's and VASP's mean charges of an element differed by 0.01 e in the median, and by about 0.3 e at most, in perchlorates, where our DFT code's match a calculation with all the electrons."}, "notes": ["Sites are numbered by element in the order of the structure's list, and are given only where an element's atoms differ by 0.05 e or more.", "A Bader charge is not an oxidation state: in a salt it's usually smaller, and in an alloy it also counts how the atoms share the space.", "Our own script averages the atoms' charges, and gives any maximum of the density on a bond between two like atoms of a non-metal or metalloid to those atoms.", "Electrons between the atoms, as in an electride, count as an atom's unless the density has a maximum there."], "values": {"mean_charges_e": {"Ca": 1.37, "Ga": -0.6, "Ge": -1.48, "Si": -1.42}, "charges_of_unlike_sites_e": {"Ga1": -0.64, "Ga2": -0.57}, "mean_basin_volumes_Å3": {"Ca": 15.3, "Ga": 24.6, "Ge": 35.9, "Si": 35.3}}, "structure": {"cell": {"a": 4.057, "b": 4.506, "c": 18.191}, "sites": [["Ca", "2a", 0, 0, 0], ["Ca", "2a", 0, 0, 0.3683], ["Ca", "2b", 0, 0.5, 0.6832], ["Ga", "2b", 0, 0.5, 0.117], ["Ga", "2b", 0, 0.5, 0.2495], ["Ge", "2a", 0, 0, 0.8285], ["Si", "2a", 0, 0, 0.5417]], "relaxed_in": "r²SCAN", "starting_structure": "a calculated one from the Open Quantum Materials Database"}, "ground_state": {"method": "r²SCAN", "program": "our DFT code", "energy_above_hull_meV_per_atom": 0, "magnetic_order": "none"}, "run_times": {"this_property": ["Our DFT code, r²SCAN single point with Bader charges (7 atoms, 512 k-points): 31 s on 4 vCPUs (AMD EPYC)."]}}